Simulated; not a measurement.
{"formula": "RbNaFeBr4", "space_group": "P2_1", "property": "magnetic ordering temperature, exchange couplings and magnons", "method": {"name": "r²SCAN+U+rVV10 (U = 2.5 eV on Fe) fit to collinear orders' energies, with a classical Monte Carlo", "program": "The DFT code and UppASD 6.0.2", "known_error": "On oxides and fluorides with a U it was mostly too low, and came within a quarter of the measured ordering temperature for 7 of 9 in our first test but only 1 of 11 in a second, where it gave 0.1 to 2 times the measured one, and it was far too high for a ferromagnetic iodide."}, "notes": ["These values belong to the calculated collinear order, which may well not be the real one, and another order would have others.", "The couplings are from the energies of collinear orders, with the relaxed crystal held. 17 runs were made, in cells of up to 28 atoms. The k-meshes have 12 to 24 points.", "The model leaves out anisotropy, which can hold a collinear order against a small gain.", "The Curie–Weiss temperature is much rougher than an ordering temperature, and can have the wrong sign where couplings compete.", "A coupling's neighbours are the number of such pairs that an atom of its first site has, on average.", "With the same couplings, quantum spins S would have mean-field and Curie–Weiss temperatures (S + 1)/S times as large as these classical ones.", "With a U the couplings and magnons may still be too strong. Classical spins order too low, which can hide that in the temperature.", "The remaining notes are on the crystal's structure and ground state.", "In our tests on five chlorides and bromides, the gap in r²SCAN with a U was up to 1.5 eV too narrow.", "r²SCAN+U+rVV10 can choose the wrong magnetic order, or give one to a crystal that really has none.", "With a U, an order of the d orbitals can distort a crystal far more than it really does."], "caution": "Some of these results are doubtful; see the notes after them.", "values": {"neel_temperature_K": null, "mean_field_temperature_K": null, "curie_weiss_temperature_K": -6.4, "model_keeps_the_order": false, "magnon_bandwidth_meV": null, "mean_spins_with_what_they_induce_μB": {"Fe": 4.0}, "chief_couplings": [{"pair": "Fe–Fe", "distance_Å": 5.54, "neighbours": 2, "spins": "opposed", "J_meV": -0.48}, {"pair": "Fe–Fe", "distance_Å": 6.21, "neighbours": 2, "spins": "opposed", "J_meV": 0.06}, {"pair": "Fe–Fe", "distance_Å": 6.84, "neighbours": 2, "spins": "opposed", "J_meV": -0.11}, {"pair": "Fe–Fe", "distance_Å": 6.99, "neighbours": 2, "spins": "parallel", "J_meV": -0.04}, {"pair": "Fe–Fe", "distance_Å": 7.33, "neighbours": 2, "spins": "parallel", "J_meV": -0.23}, {"pair": "Fe–Fe", "distance_Å": 8.76, "neighbours": 2, "spins": "opposed", "J_meV": -0.03}]}, "structure": {"cell": {"a": 6.988, "b": 7.335, "c": 8.979, "beta": 107.52}, "sites": [["Rb", "2a", 0.2438, 0, 0.062], ["Na", "2a", 0.2297, 0.9909, 0.5595], ["Fe", "2a", 0.2236, 0.52, 0.3279], ["Br", "2a", 0.005, 0.7587, 0.7237], ["Br", "2a", 0.0332, 0.2669, 0.7225], ["Br", "2a", 0.3994, 0.5251, 0.128], ["Br", "2a", 0.4565, 0.6089, 0.5785]], "relaxed_in": "r²SCAN+U+rVV10 (U = 2.5 eV on Fe)", "starting_structure": "a calculated one from the Alexandria database"}, "ground_state": {"method": "r²SCAN+U+rVV10", "program": "dft", "energy_above_hull_meV_per_atom": 50, "magnetic_order": "antiferromagnetic"}, "notes_on_the_results": {"notes": ["They are fitted to E = −Σ J e·e over pairs of unit vectors, so a positive J favours parallel spins. There are 7 couplings, out to 9.0 Å, which take in those of longer bonds. Of the couplings, 1 is too small to tell from none, and taken as none. The fit misses the energies by 0.01 meV per spin, where those energies span 1.3 meV per spin. One of the orders lies 0.15 meV per spin below the calculated order.", "All of one atom's couplings add up to: Fe +0.58 meV. In such a sum each counts as positive where it favours this order. In the model, parallel spins lie 1.1 meV per spin above this order, with the structure held.", "Cooled in UppASD, the model ends in a spiral or canted state, 0.19 meV per spin below this order. That gain is 39.3% of the cooled state's energy. In that state the Fe–Fe pairs at 5.54 Å that are opposed in this order have a mean cosine of −0.71, and the Fe–Fe pairs at 7.33 Å that are parallel in this order have a mean cosine of 0.00.", "In a classical Monte Carlo (UppASD) the cooled state orders at 1.5 K, against 3.7 K in mean field. Since that state isn't the collinear order that was calculated, neither of its temperatures is given as a value.", "The remaining notes are on the crystal's structure and ground state.", "The crystal's relaxation moved far from the starting structure.", "The crystal's relaxation began in space group P2_1/m with 14 atoms in the primitive cell, and didn't keep that symmetry."]}, "run_times": {"this_property": ["r²SCAN+U+rVV10 single point, 16 runs (spin-polarised): from 17 s to 60 s (both of those: 28 atoms, 12 k-points) on 16 vCPUs (Intel Xeon), summing to 7.4 min.", "r²SCAN+U+rVV10 single point (14 atoms, 24 k-points, spin-polarised): 43 s on 4 vCPUs (Intel Xeon).", "UppASD, classical Heisenberg Monte Carlo temperature scan with the model's ground state (2 spins and 12 couplings per cell, supercells of some thousands of spins): 37 s on 16 vCPUs (AMD EPYC).", "Together these used 2.2 vCPU-hours."]}}